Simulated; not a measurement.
{"material": "amorphous SiO₂/largely crystalline HfO₂ with an oxide layer of 75% Ge and 25% Pa", "family": "dipole layers between amorphous silica and largely crystalline hafnia", "design": {"dopant": "Pa", "codopant": "Ge", "share": 75}, "added_cations_1e14_per_cm2": {"Ge": 5.44, "Pa": 1.81}, "method": "Learned potentials made this structure. NEP89 quenched the two films, and PET-MAD relaxed them, and then, with every mass set to 25 u, melted the middle of the stack at 5000 K, held it at 3200 K for 4.5 ps, cooled it to 1400 K in 9 ps and then to 100 K, and relaxed it. r²SCAN at 500 eV (PAW, Γ point, dipole correction) then relaxed it for up to 12 steps, towards 0.12 eV/Å. Atoms tagged 0 stayed where the potentials put them, and those tagged 2 moved as one body. The undoped stacks' and crystalline oxides' values were calculated beforehand in the DFT code, with the same PAW files. A threshold shift is the vacuum step of a blank, which is the same stack with a layer of HfO₂, less this stack's.", "check_against_measurements": "This method missed its check: for six elements, differences between mean shifts were 0.32 V off, where 0.25 was allowed and predicting no change gives 0.44. That supports a large change's direction, and not its size. The other quantities are unchecked. No measured shift was compared for Ge. No measured shift was compared for Pa.", "limits": "There is no silicon channel, gate metal or fixed charge, and the layer was put at the interface by hand. The potentials have no explicit long-range electrostatics. PET-MAD's energies favour large dipoles more than r²SCAN's do, so it probably exaggerates differences between layers. The slab's free faces can set its gap. The melt's height is fixed by an assumed volume for each oxide, which the added thickness mostly repeats.", "note": "This is one small glass. Its step scatters from glass to glass by 0.6 to 1.2 V, depending on the layer, so only the mean of many is a prediction. A state's shares are as the DFT code divides it among the atoms, and another division would give other shares.", "zero_of_the_shifts": "The blank only adds HfO₂ to HfO₂, which should shift nothing, yet its vacuum step lies 0.26 ± 0.05 V from that of the stack with no layer, for an unknown cause. So the zero of these shifts is unsure by about that much, and those from the blank were mostly more negative than the measured ones. This layer's mean shift is negative from the blank and positive from the stack with no layer, so the calculation doesn't show which way it moves a threshold.", "threshold_shift_of_all_cells_V": {"mean": -0.126, "standard_error": 0.066, "cells": 125, "mean_from_the_stack_with_no_layer": 0.135}, "r2SCAN": {"vacuum_step_hafnia_less_silica_eV": -0.838, "slab_gap_eV": 2.475, "highest_filled_state_shares": {"O": 0.95, "Si": 0.0, "Hf": 0.05, "Pa": 0.0, "Ge": 0.0}, "lowest_empty_state_shares": {"O": 0.12, "Si": 0.0, "Hf": 0.01, "Pa": 0.87, "Ge": 0.0}, "threshold_shift_V": -0.707, "largest_force_left_eV_per_angstrom": 0.073, "dopants": {"Ge": {"effective_coordination_number": 4.3, "oxygen_bond_angstrom": 1.789, "share_of_its_oxygens_on_Si": 0.57, "share_of_its_oxygens_on_Hf": 0.48}, "Pa": {"effective_coordination_number": 6.05, "oxygen_bond_angstrom": 2.207, "share_of_its_oxygens_on_Si": 0.42, "share_of_its_oxygens_on_Hf": 0.58}}, "Si_O_Si_bridges": 37, "oxygens_on_one_Si": 22, "O_O_bonds": 0}, "structure_from_the_learned_potentials": {"cell_angstrom": [10.5, 10.5, 29.0], "elements": "O Si Si Si O O O Si O O O O O O O Si O O Si Si O O Si O O Si O O Si O Si O Si O Si O O O Si O O O O O Si Si O O O Si O O O O Si O O Si O O O O O Si O Si O Si Si Si O O O O O Hf O Hf O O Hf Hf Hf Hf Hf O O O Hf O O O O Hf O Hf O O O O O O O O O O O O O Hf O Hf Hf O Hf Hf O O O O Hf Hf O O O Hf O O Hf O Hf Hf Hf O O O Hf O O O O Hf O O O Pa O Ge Ge O Ge O O O O O O O Ge O O O O O Ge Pa O O Ge", "tags": "1110101001101010110001001000111010000111111011110110101010000101001110101111211111112121212222212212122212221221222111112111222111222211221221211111111111111111111111111", "positions_angstrom": [[2.33, 10.372, 11.54], [7.493, 8.969, 10.246], [0.817, 10.446, 11.029], [6.634, 8.382, 7.331], [5.443, 2.828, 13.119], [3.826, 2.789, 8.646], [8.675, 9.229, 13.287], [9.465, 2.589, 8.099], [0.504, 2.255, 7.635], [0.775, 8.39, 13.517], [0.416, 9.06, 10.267], [0.215, 10.23, 7.592], [6.561, 8.564, 11.539], [9.564, 5.928, 5.911], [8.046, 10.474, 10.485], [0.152, 10.073, 5.957], [10.422, 4.38, 11.651], [8.678, 7.847, 10.236], [8.408, 1.641, 5.662], [4.251, 2.934, 7.106], [5.741, 6.997, 7.333], [5.128, 0.385, 12.298], [5.97, 5.375, 7.254], [7.142, 5.053, 6.19], [5.651, 6.662, 10.265], [5.689, 0.572, 5.924], [8.088, 7.968, 6.788], [10.138, 7.206, 8.222], [7.908, 1.586, 10.616], [2.24, 5.713, 12.392], [6.172, 5.13, 10.232], [8.391, 1.663, 7.297], [3.572, 3.438, 10.112], [6.766, 9.087, 8.773], [2.854, 0.858, 5.97], [1.548, 0.157, 5.298], [4.211, 0.313, 5.254], [1.018, 1.0, 9.794], [10.24, 7.68, 9.772], [7.525, 4.926, 11.12], [4.834, 4.323, 10.647], [9.808, 2.108, 15.213], [2.175, 4.261, 10.226], [4.683, 4.481, 6.807], [9.674, 8.04, 13.638], [5.363, 7.462, 11.638], [7.226, 5.822, 15.513], [8.952, 2.34, 9.634], [3.076, 2.492, 6.045], [5.189, 1.937, 11.772], [0.623, 6.508, 10.452], [6.43, 4.784, 8.69], [9.298, 6.542, 13.056], [9.149, 4.119, 7.702], [6.352, 4.982, 16.526], [2.651, 0.53, 7.58], [3.984, 8.314, 11.685], [9.586, 7.378, 6.688], [9.504, 0.503, 5.263], [8.792, 3.213, 5.263], [6.974, 1.133, 5.073], [3.705, 2.216, 11.171], [6.045, 9.573, 6.418], [5.616, 2.373, 14.674], [5.433, 1.809, 6.961], [8.686, 4.574, 6.208], [1.595, 2.145, 13.869], [0.691, 2.921, 15.055], [1.258, 5.221, 11.199], [1.196, 0.878, 8.214], [6.315, 2.001, 10.58], [10.424, 8.464, 5.791], [5.222, 2.427, 20.28], [1.44, 7.896, 16.343], [8.5, 7.873, 20.246], [8.559, 6.398, 18.68], [10.217, 1.238, 22.112], [1.664, 1.52, 18.584], [7.237, 4.832, 17.882], [9.635, 5.792, 17.084], [4.988, 1.236, 18.718], [10.105, 3.799, 19.85], [10.332, 9.34, 19.866], [6.741, 9.11, 19.761], [6.717, 5.017, 23.5], [1.53, 10.481, 20.085], [4.969, 8.969, 23.864], [5.188, 5.2, 19.71], [4.969, 7.601, 22.394], [8.754, 10.395, 16.144], [3.213, 3.766, 21.914], [6.717, 6.484, 22.106], [10.221, 3.766, 21.917], [10.217, 5.015, 23.503], [3.215, 1.237, 22.109], [9.214, 5.607, 15.18], [4.964, 3.719, 23.865], [1.47, 8.965, 23.866], [5.745, 3.592, 15.808], [10.216, 6.485, 22.11], [3.231, 0.095, 18.262], [1.469, 3.718, 23.877], [1.466, 0.908, 23.927], [8.467, 0.912, 23.926], [2.176, 5.083, 17.481], [8.464, 6.163, 23.924], [6.724, 3.764, 21.917], [4.968, 0.91, 23.919], [4.996, 10.267, 20.107], [4.968, 2.351, 22.393], [6.725, 9.014, 21.911], [3.451, 3.99, 16.589], [1.467, 7.6, 22.391], [1.466, 6.162, 23.924], [8.468, 7.602, 22.392], [10.294, 9.238, 16.564], [10.155, 2.578, 18.164], [4.983, 7.839, 20.253], [6.624, 7.445, 18.424], [0.171, 5.648, 19.352], [10.217, 10.262, 23.497], [3.227, 9.183, 19.788], [0.129, 0.083, 18.052], [8.504, 4.189, 13.789], [3.219, 6.486, 22.11], [6.72, 10.265, 23.496], [10.219, 9.014, 21.91], [1.456, 7.911, 20.04], [6.655, 3.844, 19.77], [8.543, 10.35, 19.702], [1.466, 2.353, 22.4], [8.469, 2.355, 22.398], [3.216, 10.262, 23.496], [8.472, 3.72, 23.875], [1.31, 2.654, 20.172], [4.9, 5.561, 17.083], [3.216, 5.014, 23.501], [6.721, 1.236, 22.106], [3.529, 2.597, 18.083], [4.969, 6.162, 23.927], [8.471, 8.968, 23.867], [1.373, 6.718, 18.153], [3.216, 9.014, 21.909], [8.347, 5.046, 20.093], [3.328, 7.445, 14.443], [8.41, 1.233, 17.988], [1.782, 2.37, 16.264], [2.53, 1.072, 14.913], [3.534, 5.946, 13.556], [3.497, 4.635, 14.666], [8.854, 4.877, 12.268], [0.46, 4.486, 15.007], [10.023, 8.084, 18.196], [1.401, 10.239, 15.536], [6.88, 1.39, 14.766], [3.203, 9.986, 14.063], [10.381, 0.445, 12.232], [8.431, 2.532, 20.17], [3.721, 9.885, 12.336], [6.582, 10.415, 18.12], [9.479, 7.719, 15.237], [5.125, 6.327, 12.804], [6.632, 2.426, 18.143], [4.161, 1.756, 15.262], [2.045, 8.564, 14.766], [8.793, 0.854, 13.759], [8.255, 2.039, 12.134], [3.398, 7.465, 18.419], [4.98, 6.636, 18.783]]}, "structure_after_r2SCAN": {"cell_angstrom": [10.5, 10.5, 29.0], "elements": "O Si Si Si O O O Si O O O O O O O Si O O Si Si O O Si O O Si O O Si O Si O Si O Si O O O Si O O O O O Si Si O O O Si O O O O Si O O Si O O O O O Si O Si O Si Si Si O O O O O Hf O Hf O O Hf Hf Hf Hf Hf O O O Hf O O O O Hf O Hf O O O O O O O O O O O O O Hf O Hf Hf O Hf Hf O O O O Hf Hf O O O Hf O O Hf O Hf Hf Hf O O O Hf O O O O Hf O O O Pa O Ge Ge O Ge O O O O O O O Ge O O O O O Ge Pa O O Ge", "tags": "1110101001101010110001001000111010000111111011110110101010000101001110101111211111112121212222212212122212221221222111112111222111222211221221211111111111111111111111111", "positions_angstrom": [[2.464, 10.26, 11.374], [7.53, 8.926, 10.234], [0.919, 10.374, 10.986], [6.634, 8.382, 7.331], [5.579, 2.678, 13.068], [3.826, 2.789, 8.646], [8.886, 9.034, 13.232], [9.465, 2.589, 8.099], [0.504, 2.255, 7.635], [0.974, 8.248, 13.509], [0.468, 9.005, 10.236], [0.215, 10.23, 7.592], [6.622, 8.522, 11.549], [9.564, 5.928, 5.911], [8.129, 10.414, 10.467], [0.152, 10.073, 5.957], [10.532, 4.261, 11.589], [8.708, 7.8, 10.231], [8.408, 1.641, 5.662], [4.251, 2.934, 7.106], [5.741, 6.997, 7.333], [5.204, 0.28, 12.156], [5.97, 5.375, 7.254], [7.142, 5.053, 6.19], [5.783, 6.614, 10.267], [5.689, 0.572, 5.924], [8.088, 7.968, 6.788], [10.138, 7.206, 8.222], [7.98, 1.523, 10.615], [2.328, 5.637, 12.398], [6.256, 5.073, 10.244], [8.391, 1.663, 7.297], [3.639, 3.42, 10.12], [6.766, 9.087, 8.773], [2.854, 0.858, 5.97], [1.548, 0.157, 5.298], [4.211, 0.313, 5.254], [1.035, 0.98, 9.794], [10.27, 7.628, 9.775], [7.629, 4.824, 11.086], [4.914, 4.277, 10.672], [10.101, 1.937, 14.919], [2.264, 4.265, 10.198], [4.683, 4.481, 6.807], [9.882, 7.847, 13.587], [5.47, 7.371, 11.65], [7.491, 5.642, 15.519], [8.995, 2.315, 9.635], [3.076, 2.492, 6.045], [5.263, 1.846, 11.704], [0.657, 6.46, 10.465], [6.43, 4.784, 8.69], [9.505, 6.376, 12.977], [9.149, 4.119, 7.702], [6.604, 4.741, 16.46], [2.651, 0.53, 7.58], [4.059, 8.161, 11.66], [9.586, 7.378, 6.688], [9.504, 0.503, 5.263], [8.792, 3.213, 5.263], [6.974, 1.133, 5.073], [3.775, 2.176, 11.151], [6.045, 9.573, 6.418], [5.808, 2.171, 14.593], [5.433, 1.809, 6.961], [8.686, 4.574, 6.208], [1.931, 1.952, 13.703], [0.987, 2.757, 14.828], [1.337, 5.176, 11.192], [1.196, 0.878, 8.214], [6.399, 1.954, 10.531], [10.424, 8.464, 5.791], [5.463, 2.029, 20.187], [1.657, 7.66, 16.289], [8.754, 7.459, 20.164], [8.82, 6.023, 18.605], [10.47, 0.8, 22.026], [1.908, 1.153, 18.512], [7.5, 4.489, 17.792], [9.961, 5.514, 16.989], [5.23, 0.86, 18.618], [10.368, 3.439, 19.776], [10.584, 8.951, 19.81], [6.99, 8.723, 19.691], [6.97, 4.579, 23.414], [1.786, 10.096, 20.002], [5.222, 8.531, 23.779], [5.425, 4.821, 19.59], [5.222, 7.163, 22.308], [9.082, 10.241, 16.011], [3.466, 3.328, 21.829], [6.97, 6.047, 22.02], [10.474, 3.328, 21.832], [10.47, 4.577, 23.417], [3.468, 0.799, 22.023], [9.46, 5.409, 15.098], [5.217, 3.282, 23.779], [1.723, 8.528, 23.78], [5.981, 3.384, 15.708], [10.469, 6.047, 22.024], [3.472, -0.27, 18.182], [1.722, 3.281, 23.791], [1.719, 0.47, 23.841], [8.72, 0.474, 23.84], [2.43, 4.768, 17.383], [8.717, 5.726, 23.838], [6.977, 3.326, 21.831], [5.221, 0.472, 23.833], [5.24, 9.867, 19.998], [5.221, 1.913, 22.308], [6.978, 8.576, 21.825], [3.711, 3.684, 16.505], [1.72, 7.162, 22.306], [1.719, 5.724, 23.838], [8.721, 7.164, 22.306], [10.52, 8.97, 16.502], [10.408, 2.266, 18.077], [5.232, 7.436, 20.175], [6.877, 7.086, 18.351], [0.399, 5.28, 19.26], [10.47, 9.824, 23.412], [3.472, 8.802, 19.707], [0.302, -0.236, 18.042], [8.617, 4.056, 13.741], [3.472, 6.048, 22.024], [6.973, 9.828, 23.41], [10.472, 8.577, 21.824], [1.681, 7.522, 19.94], [6.869, 3.48, 19.686], [8.78, 9.954, 19.679], [1.72, 1.915, 22.315], [8.722, 1.917, 22.313], [3.469, 9.824, 23.41], [8.725, 3.282, 23.79], [1.567, 2.262, 20.092], [5.149, 5.295, 17.016], [3.469, 4.576, 23.415], [6.974, 0.798, 22.021], [3.749, 2.232, 17.967], [5.222, 5.724, 23.841], [8.724, 8.531, 23.782], [1.574, 6.373, 18.04], [3.47, 8.576, 21.824], [8.599, 4.635, 20.002], [3.548, 7.264, 14.434], [8.664, 0.906, 18.048], [2.0, 2.2, 16.097], [2.75, 0.876, 14.842], [3.684, 5.77, 13.524], [3.692, 4.428, 14.599], [8.967, 4.729, 12.22], [0.702, 4.313, 14.788], [10.227, 7.77, 18.102], [1.685, 10.035, 15.553], [7.038, 1.156, 14.666], [3.379, 9.822, 13.957], [10.539, 0.336, 12.243], [8.687, 2.111, 20.038], [3.818, 9.762, 12.222], [6.874, 10.073, 18.082], [9.684, 7.505, 15.182], [5.271, 6.197, 12.776], [6.865, 2.085, 18.051], [4.383, 1.554, 15.22], [2.277, 8.386, 14.738], [8.952, 0.64, 13.723], [8.349, 1.894, 12.14], [3.633, 7.13, 18.333], [5.214, 6.29, 18.687]]}, "run_times": ["melt and quench of 2 cells with the learned potential PET-MAD, 64 runs (169 atoms): 3,075 to 6,263 s each on 4 vCPUs (AMD EPYC, Intel Xeon).", "r²SCAN relaxation, 128 runs (169 atoms): 196 to 2,552 s each on 16 vCPUs (AMD EPYC, Intel Xeon).", "HSE06 single point, 4 runs (169 atoms): 433 to 587 s each on 16 vCPUs (AMD EPYC)."]}